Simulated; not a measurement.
{"formula": "La2NSe", "space_group": "R3m", "property": "relaxed structure and formation energy", "method": {"name": "r²SCAN", "program": "dft", "known_error": "On compounds other than oxides and halides in our tests, it missed measured formation enthalpies by 0.06 eV per atom and volumes by 1.6% on average. Its competing phases and elements may have used any of our builds. Put on one zero, their energies agreed within 0.13 meV per atom in nine of ten, but about one magnetic run in fifty ended in another state."}, "notes": ["A learned potential took the relaxation's first steps, and DFT finished it. No distortion of lower symmetry was looked for, except any that an order of spins or orbitals brings, so the crystal may be unstable against one.", "The hull is built from a list of measured and predicted phases of these elements, in the same method. Most of those were relaxed by a learned potential and then loosely by DFT, which in a few left the potential's cell as it was.", "The states at the Fermi level are averaged over about 0.1 eV.", "A label such as La1 counts that element's sites, in the structure's order.", "The formation energy is relative to double hcp La, N₂ molecules and trigonal Se.", "r²SCAN can give a metal moments that are too large, or that the real one lacks, and can choose the wrong order."], "caution": "Some of these results are doubtful; see the notes after them.", "structure": {"cell": {"a": 3.91, "c": 21.151}, "sites": [["La", "3a", 0, 0, 0], ["La", "3a", 0, 0, 0.2004], ["N", "3a", 0, 0, 0.5925], ["Se", "3a", 0, 0, 0.7661]], "relaxed_in": "r²SCAN", "before_relaxation": {"source": "a calculated one from the Alexandria database", "space_group": "R3m", "cell": {"a": 3.889, "c": 21.232}, "sites": [["La", "3a", 0, 0, 0], ["La", "3a", 0, 0, 0.2001], ["N", "3a", 0, 0, 0.5974], ["Se", "3a", 0, 0, 0.7669]]}}, "values": {"formation_energy_eV_per_atom": -1.832, "energy_above_hull_meV_per_atom": 65, "cohesive_energy_eV_per_atom": 5.63, "band_gap_eV": 0.0, "states_at_fermi_level_per_eV_per_atom": 0.26, "unenhanced_sommerfeld_coefficient_mJ_per_K2_per_mol_of_atoms": 0.61, "density_g_per_cm3": 6.6, "volume_Å3_per_atom": 23.34, "magnetic_order": "ferromagnetic", "kind_of_order_is_decided_in_this_method": false, "net_moment_μB_per_formula_unit": 0.82, "dimensions_of_bonding": 3, "is_polar": true, "nearest_neighbours_Å": {"La–N": 2.58, "La–Se": 3.08}, "neighbours": {"La1": "3 N at 2.75 Å, 3 Se at 3.08 Å and 9 La (3 at 3.61 and 6 at 3.91 Å) [LaN₃Se₃ trigonal prism]", "La2": "3 N at 2.58 Å, 3 Se at 3.11 Å and 9 La (3 at 3.61 and 6 at 3.91 Å) [LaN₃Se₃ octahedron, angles 78 to 99°]", "N": "6 La (3 at 2.58 and 3 at 2.75 Å)", "Se": "6 La (3 at 3.08 and 3 at 3.11 Å)"}, "lowest_mixture_of_other_formulas": [{"formula": "La3N2Se", "space_group": "P-3m1", "share_of_atoms": 0.75, "formation_energy_eV_per_atom": -1.777, "structure_is_from": "OQMD"}, {"formula": "LaSe", "space_group": "Fm-3m", "share_of_atoms": 0.25, "formation_energy_eV_per_atom": -2.256, "structure_is_from": "the Materials Project"}], "energy_above_that_mixture_meV_per_atom": 65}, "notes_on_the_results": {"notes": ["Through its 3 N and 3 Se, each La shares a face with 1 La, edges with 9 La, and corners with 9 La (La–N/Se–La 137 to 174°).", "Another structure of this formula, one from Alexandria in space group R-3m, lies 48 meV per atom below the crystal. That structure has a formation energy of −1.881 eV per atom and 23.0 Å³ per atom, and is listed with 4 atoms in its primitive cell. On its own mesh of k-points, that structure's gap is zero in r²SCAN.", "The magnetic order is undecided, since the lowest states are too close to rank with confidence.", "It has no gap, as the valence and conduction bands overlap, by at least 0.66 eV."]}, "run_times": {"relaxation_and_ground_state": ["The learned potential PET-MAD, first guess at the structure, which DFT may not use (4 atoms): 13 s on 4 vCPUs (AMD EPYC).", "r²SCAN single point, 7 runs: from 6 s (4 atoms, 108 k-points, spin-polarised) to 22 s (8 atoms, 196 k-points, spin-polarised, light settings) on 4 vCPUs, summing to 82 s.", "r²SCAN single point (8 atoms, 1,352 k-points, spin-polarised): 22 s on 16 vCPUs (AMD EPYC).", "r²SCAN relaxation (4 atoms, 400 k-points, spin-polarised, 5 steps): 24 s on 4 vCPUs (Intel Xeon).", "r²SCAN relaxation, 2 runs (spin-polarised, 6 steps): 45 s (4 atoms, 2,704 k-points) and 55 s (8 atoms, 1,352 k-points) on 16 vCPUs.", "r²SCAN single point with band energies, 3 runs (4 atoms, 2,704 k-points, spin-polarised): from 17 s (bands at 266 k-points) to 64 s (bands at 837 k-points) on 16 vCPUs, summing to 98 s.", "Together these used 67 vCPU-minutes."]}}